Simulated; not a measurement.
{"formula": "MgCdTe2", "space_group": "R3m", "property": "point defect", "of": {"defect": "Cd on Te's site", "site": ["Te", "3a", 0, 0, 0.8755]}, "method": {"name": "DD-RSH-CAM supercell at one k-point, with the atoms held where r²SCAN+rVV10 left them after a search in PBEsol, and corrected for its size", "program": "VASP 6.6.1, with our DFT code for the band gap and the permittivities, and pydefect 0.10.1 for the correction", "known_error": "This sort of defect wasn't checked systematically, but donors' levels deeper than 0.1 eV were 0.4 eV from measured ones on average, and anion vacancies' 0.2 eV."}, "notes": ["Charges from +2 to −4 were calculated, in a supercell of 48 atoms whose images lie 12.1 Å apart. There, at one mean-value k-point, away from Γ, VASP relaxed 21 defect structures with PBEsol, and then, with r²SCAN+rVV10, the best at each charge that the defect held. A relaxation stops, often at its first step in the second functional, once it is predicted to gain under 4 meV more in the first or 8 meV in the second, and that gain is counted. One that runs out of steps may have up to 50 meV left. The size correction (after Kumagai and Oba) uses a static permittivity of 8.6 to 8.7 by axis. Of two sites it is on the one that is lowest at a charge of −4, by 1.42 eV in PBEsol. Its other charges were started only there, and on another site its levels may differ.", "VASP then ran DD-RSH-CAM on seven of the defect's structures and on the perfect cell, with the atoms held. Those are the states that were stable in r²SCAN or might become so, and the hybrid hasn't tested any other charge. The valence-band top is the perfect cell's highest level, moved by r²SCAN's step from its k-point to the true top, and the gap of 2.8 eV is DD-RSH-CAM's by our DFT code. These values leave out spin–orbit coupling, which narrows the ground state's gap by 0.26 eV. DD-RSH-CAM's share of exact exchange falls from 100% at short range to 16% at long range, which is the inverse of the crystal's electronic permittivity, and is half way between at 0.4 Å.", "Only the nearest neighbours are listed, so longer bonds may be left out.", "The remaining notes are on the crystal's structure and ground state.", "The gap in r²SCAN+rVV10 is typically 20 to 30% too narrow, by our tests.", "With spin–orbit coupling a gap in r²SCAN+rVV10 is usually too narrow, so it needn't be nearer the real one than the gap without."], "caution": "Some of these results are doubtful; see the notes after them.", "values": {"host_band_gap_eV": 2.77, "stable_charges": [2, 1, 0, -1], "transition_levels": [{"charges": "+2/+1", "above_valence_band_eV": 1.44, "below_conduction_band_eV": 1.33}, {"charges": "+1/0", "above_valence_band_eV": 1.51, "below_conduction_band_eV": 1.25}, {"charges": "0/-1", "above_valence_band_eV": 2.32, "below_conduction_band_eV": 0.45}]}, "structure": {"cell": {"a": 4.585, "c": 22.399}, "sites": [["Mg", "3a", 0, 0, 0], ["Cd", "3a", 0, 0, 0.4986], ["Te", "3a", 0, 0, 0.3725], ["Te", "3a", 0, 0, 0.8755]], "relaxed_in": "r²SCAN+rVV10", "starting_structure": "a calculated one from the Alexandria database"}, "ground_state": {"method": "r²SCAN+rVV10", "program": "our DFT code", "energy_above_hull_meV_per_atom": 2, "magnetic_order": "none"}, "notes_on_the_results": {"notes": ["As the Fermi level rises through the gap, the defect's charge goes from +2 to +1, then 0, then −1. (+2/+1) lies 1.44 eV above the valence-band top and 1.33 eV below the conduction-band bottom. (+1/0) lies 1.51 eV above the valence-band top and 1.25 eV below the conduction-band bottom. (0/−1) lies 2.32 eV above the valence-band top and 0.45 eV below the conduction-band bottom.", "Counting from the valence-band top, the study from r²SCAN+rVV10's energies, in HSE06's gap of 2.2 eV, has (+2/+1) at 0.99 eV; (+1/0) at 1.03 eV; (0/−1) at 1.96 eV. That puts (+2/+1) 1.23 eV, (+1/0) 1.19 eV and (0/−1) 0.26 eV below HSE06's conduction-band bottom.", "At a charge of −1, with one unpaired electron and 54% of the atoms' spin on two Cd and one Mg, it has 3 Cd at 2.71 to 2.87 Å and 1 Mg at 2.77 Å, where Te had 1 Mg at 2.79 Å and 3 Cd at 2.82 Å, and lies 0.5 Å off the site, and 2 Cd atoms have moved 0.9 Å off their sites. At a charge of 0, it has 3 Cd at 2.71 to 2.86 Å and 1 Mg at 3.02 Å, where Te had 1 Mg at 2.79 Å and 3 Cd at 2.82 Å, and lies 0.4 Å off the site, and 2 Cd atoms have moved 0.9 to 1.0 Å off their sites. At a charge of +1, with one unpaired electron and 58% of the atoms' spin on three Cd, it has 3 Cd at 2.82 to 3.15 Å, where Te had 1 Mg at 2.79 Å and 3 Cd at 2.82 Å (of which 1 Mg is now 3.48 Å away), and lies 0.3 Å off the site. At a charge of +2, it has 2 Cd at 3.04 Å, 1 Mg at 3.13 Å and 3 Te at 3.48 to 3.52 Å, where Te had 1 Mg at 2.79 Å and 3 Cd at 2.82 Å (of which 1 Cd is now 4.94 Å away), and lies 1.5 Å off the site.", "The charge +1 is stable by only 0.04 eV, which is within this method's error, so it may not be stable at all."]}, "run_times": {"this_property": ["Our DFT code, r²SCAN DFPT permittivity and Born charges with their ground state (4 atoms, 108 k-points, 500-point k-mesh for the density and further k-points of its own for the field's response): 60 s on 4 vCPUs (AMD EPYC).", "Our DFT code, RPA@r²SCAN dielectric matrix at one q-point with its ground state (4 atoms, 4 k-points, 1,220 empty bands, 150 eV screening cutoff): 10 s on 16 vCPUs (AMD EPYC).", "Our DFT code, DD-RSH-CAM single point (4 atoms, 64 k-points): 24 s on 16 vCPUs (AMD EPYC).", "Our DFT code, r²SCAN single point, 2 runs (4 atoms): 4 s (64 k-points) and 8 s (256 k-points) on 4 vCPUs (AMD EPYC).", "Our DFT code, r²SCAN single point with band energies, 3 runs (4 atoms): from 4 s (196 k-points, bands at 4 k-points) to 11 s (64 k-points, bands at 68 k-points) on 4 vCPUs (AMD EPYC), summing to 20 s.", "Our DFT code, HSE06 single point (4 atoms, 64 k-points): 15 s on 16 vCPUs (AMD EPYC).", "Our DFT code, r²SCAN DFPT Γ-point phonons, permittivity and Born charges with their ground state (4 atoms, 108 k-points, 500-point k-mesh for the density and further k-points of its own for the field's response): 48 s on 4 vCPUs (AMD EPYC).", "pydefect, finite-size charge corrections, 34 runs: 2 to 4 s each on 4 vCPUs, summing to 87 s.", "Its runs, timed or not, include those on the perfect crystal, and the semilocal search for the defect's structures."]}}